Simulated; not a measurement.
{"step": "Si• + H₂ → Si–H + H", "site": "a dangling bond on Si, backed by three Si", "place": "0.6 Å into the Si from interface 4, the lower (001) face of Si under SiO₂", "stack": "HfO₂/SiO₂ on Si(001)", "series": ["a molecule that passivates one dangling bond and frees an H atom (at H116, a dangling bond on Si, backed by three Si) in a stack of HfO₂/SiO₂ on Si(001), by the molecule", "the step X• + H₂ → X–H + H (X is the site's own atom), at the dangling bonds in a stack of HfO₂/SiO₂ on Si(001)", "X• + H₂ → X–H + H (X is the site's own atom), at the dangling bond that H116 leaves in a stack of HfO₂/SiO₂ on Si(001), and in stacks of the same bonding, by the channel's share of Ge"], "model": "The clean cell has 289 atoms and is 10.9 × 10.9 Å in the plane. It repeats 16 Å of Si, 6 Å of amorphous SiO₂, 10 Å of amorphous HfO₂ and 6 Å of amorphous SiO₂, with no vacuum. The cell is a periodic stack of 16 Å of Si(001), at its own r²SCAN lattice in the plane, and 10 Å of amorphous HfO₂, of about 9.5 g/cm³, with 6 Å of amorphous SiO₂ between them on each side. The channel's two faces have 24 Si–O and 4 Si–H bonds, and 2 Si–Si between their own atoms. The film has just enough oxygen to close every shell. The learned potentials NEP89 and PET-MAD melted the film and cooled it over about 160 ps, with restraints that kept the faces' chosen bonds, the layers and a small dipole, and kept it from crystallising. It was chosen from several such quenches for a clean gap and a weak field in the channel, in r²SCAN. r²SCAN made and undid 24 defects in it, to let it settle, and relaxed its atoms and its period. A real interface has many local structures, and this is only one model.", "method": "Plane-wave PAW DFT in our DFT code, with waves that fade out about a cutoff of 510 eV and end at 561, the one k-point (¼, ¼, ¼) and 0.01 eV of Gaussian smearing. A model of springs sketched routes for this step, with its possible partners and the sides from which they meet. A learned potential followed those, and proposed 2 routes. The meta-GGA r²SCAN took a single point at each one's top, and relaxed the ends of each, with all atoms free in a fixed lattice. It ran a climbing-image nudged elastic band of five inner images on 2 of them, and the one with about the lowest top is given, with a preference for the named bonds and for low ends. The screened hybrid HSE06 then relaxed that route's ends and band again. The values in the double range-separated hybrid HISS and the long-range corrected hybrid LC-ωPBE are single points on HSE06's structures. The values in r²SCAN+rVV10 and the GGA RPBE are single points on r²SCAN's structures. The periodic images of each stage's fitted dipole are removed by this study's own model of layered dielectrics. Every functional's start, top and end were solved with a search for lower electronic states. This is one step at one site of one model, and another mechanism can be lower. The energies have no vibrations, tunnelling or temperature.", "known_errors": "Against 10 measured activation energies of H₂'s reaction with dangling bonds and of the H's loss, with zero-point terms, HSE06 was 0.35 eV off on average (16% of their size). That missed our marks, but beat predicting no change between like cases. The others' mean misses were: HISS 0.36 eV (17%), r²SCAN 0.39 eV (18%). At the Si and Ge of a channel, its barriers counted from H₂ in the gas were on average 0.33 eV too low (21%), and its energies to free an H atom 0.48 eV too high (18%). Some of the measured barriers count from H₂ dissolved in the oxide, which could move that first error by 0.1 eV (6%) either way. Those are all in Si, SiGe, SiC or SiO₂, and no other material's, passivant's or step's energy was checked. In 162 cases drawn at random, a wider search from another seed found a top over 0.1 eV lower in r²SCAN for 11, by up to 1.05 eV (65% of its barrier). In 124 cases, VASP's r²SCAN barrier on the same structures differed by 0.01 eV on average (0.9%). A site alone was relaxed once from the clean stack's structure, with no search for lower forms. ", "notes": ["In HSE06 and r²SCAN the H that is given off ends bonded to Si9, and not as a free atom.", "In HSE06 and r²SCAN the program warned that an end may lie above its minimum, which would make the barrier from it too low.", "In HSE06 the path passes a well of at least 0.55 eV, so it is more than one step, and only one of its tops was climbed.", "In HSE06 the path dips at least 0.55 eV under its end on that side of the top, so the barrier from that dip is higher.", "In r²SCAN the path passes a well of at least 0.39 eV, so it is more than one step, and only one of its tops was climbed.", "In r²SCAN the path dips at least 0.39 eV under its end on that side of the top, so the barrier from that dip is higher."], "conventions": "The reaction energy is the end's less the start's. Each is this route's own local minimum, with the reactants or the products side by side, and their lowest form can lie well under it. Atoms keep their numbers in the clean stack, but for added ones and the site's own H, which follow those, and z runs across the layers. Each near atom is given in one periodic image, so a bond may cross the cell's edge. An IAO charge is an atom's charge in our DFT code's intrinsic atomic orbitals.", "bonds_in_HSE06": {"broken": ["H290–H291"], "formed": ["Si6–H290", "Si9–H291"]}, "barrier_eV": {"HSE06": 1.03, "HISS": 1.08, "LC-ωPBE": 1.06, "r²SCAN": 1.0, "r²SCAN+rVV10": 0.99, "RPBE": 1.07}, "reverse_barrier_eV": {"HSE06": 0.69, "HISS": 0.68, "LC-ωPBE": 0.63, "r²SCAN": 0.68, "r²SCAN+rVV10": 0.66, "RPBE": 0.75}, "reaction_energy_eV": {"HSE06": 0.34, "HISS": 0.4, "LC-ωPBE": 0.43, "r²SCAN": 0.32, "r²SCAN+rVV10": 0.33, "RPBE": 0.32}, "eV over the neutral dangling bond alone and H₂ in the gas": {"start": {"HSE06": 0.32, "HISS": 0.28, "LC-ωPBE": 0.3, "r²SCAN": 0.28, "r²SCAN+rVV10": 0.18, "RPBE": 0.6}, "top": {"HSE06": 1.35, "HISS": 1.36, "LC-ωPBE": 1.35, "r²SCAN": 1.28, "r²SCAN+rVV10": 1.17, "RPBE": 1.67}, "end": {"HSE06": 0.66, "HISS": 0.68, "LC-ωPBE": 0.73, "r²SCAN": 0.6, "r²SCAN+rVV10": 0.51, "RPBE": 0.92}}, "eV over the neutral passivated site alone and a free H atom": {"start": {"HSE06": -0.91, "HISS": -0.87, "LC-ωPBE": -0.79, "r²SCAN": -1.07, "r²SCAN+rVV10": -1.13, "RPBE": -0.9}, "top": {"HSE06": 0.12, "HISS": 0.21, "LC-ωPBE": 0.26, "r²SCAN": -0.06, "r²SCAN+rVV10": -0.14, "RPBE": 0.17}, "end": {"HSE06": -0.57, "HISS": -0.47, "LC-ωPBE": -0.36, "r²SCAN": -0.74, "r²SCAN+rVV10": -0.8, "RPBE": -0.58}}, "reaction_energy_between_the_separated_parts_eV": {"HSE06": 1.23, "HISS": 1.15, "LC-ωPBE": 1.09, "r²SCAN": 1.35, "r²SCAN+rVV10": 1.31, "RPBE": 1.5}, "agreement_of_the_functionals": {"spread_of_the_barrier": "0.09 eV, or 9% of HSE06's barrier", "all_give_the_reaction_energy_one_sign": true}, "paths": {"HSE06": {"distance_along_it_angstrom": [0.0, 0.81, 1.55, 2.62, 3.84, 4.59, 5.77], "uncorrected_energy_eV": [0.0, 0.03, 0.05, 1.03, -0.21, 0.29, 0.34], "lengths_angstrom": {"Si6–H290": [2.5, 2.44, 2.28, 1.53, 1.47, 1.47, 1.47], "Si9–H291": [4.14, 3.68, 3.42, 2.93, 2.99, 2.55, 1.59], "H290–H291": [0.75, 0.74, 0.75, 1.28, 2.36, 2.24, 2.34]}}, "r²SCAN": {"distance_along_it_angstrom": [0.0, 0.79, 1.79, 3.0, 4.08, 4.69, 5.83], "uncorrected_energy_eV": [0.0, 0.03, 0.02, 1.0, -0.07, 0.27, 0.32], "lengths_angstrom": {"Si6–H290": [2.49, 2.46, 2.35, 1.52, 1.47, 1.47, 1.47], "Si9–H291": [4.18, 3.73, 3.41, 3.1, 2.94, 2.51, 1.59], "H290–H291": [0.74, 0.74, 0.75, 1.32, 2.27, 2.22, 2.37]}}}, "hydrogen's_vibrations_in_r²SCAN": {"moving_atoms_with_all_others_held": ["H290", "H291"], "harmonic_modes_per_cm": {"start": [175, 235, 309, 364, 607, 4319], "top": ["1049i", 158, 330, 440, 631, 1979], "end": [349, 550, 572, 697, 1557, 2264], "H₂ in the gas": [4437]}, "zero_point_energy_to_add_eV": {"barrier": {"H": -0.153, "D": -0.108}, "top_over_H₂_in_the_gas": {"H": -0.06, "D": -0.04}, "reverse_barrier": {"H": -0.152, "D": -0.107}, "reaction_energy": {"H": -0.001, "D": -0.001}}}, "rates": {"about": "Estimates as (kT/h) exp(−barrier/kT), with any zero-point term above, and with no entropy or tunnelling. They are for atoms that already lie as at that end, so the supply of a reactant isn't in them. A barrier under 0.15 eV has none, nor has a path with no top between its ends, or an end that is held or that lies over a dip. The isotope ratio is from the harmonic partition functions of the modes above. An error of 0.1 eV is a factor of 18 at 125 °C, and of 6 at 400 °C.", "forward at 125 °C": {"log10_per_second": {"HSE06": 1.8, "HISS": 1.2, "LC-ωPBE": 1.4, "r²SCAN": 2.2, "r²SCAN+rVV10": 2.3, "RPBE": 1.3}, "spread_in_decades": 1.1, "rate_over_that_with_D_for_every_moving_H": 4.8}, "forward at 400 °C": {"log10_per_second": {"HSE06": 6.6, "HISS": 6.2, "LC-ωPBE": 6.4, "r²SCAN": 6.8, "r²SCAN+rVV10": 6.9, "RPBE": 6.3}, "spread_in_decades": 0.7, "rate_over_that_with_D_for_every_moving_H": 2.8}}, "electrons_in_HSE06": {"gap of Si, eV": 1.13, "start": {"iao_charges": {"H290": -0.04, "H291": 0.04, "Si6": -0.05}, "hirshfeld_spins": {"Si6": 0.53}, "localised orbitals over the valence edge of Si": [{"eV": -0.29, "spin": "up", "filling": 1.0, "largest_shares": {"Si6": 0.37}}, {"eV": 1.19, "spin": "down", "filling": 0.0, "largest_shares": {"Si6": 0.32, "Si5": 0.06}}]}, "top": {"iao_charges": {"H290": -0.02, "H291": -0.04, "Si6": 0.06}, "hirshfeld_spins": {"H291": 0.41, "Si6": 0.16, "Si5": 0.1, "H290": 0.07}, "localised orbitals over the valence edge of Si": [{"eV": -0.39, "spin": "up", "filling": 1.0, "largest_shares": {"H291": 0.25, "Si5": 0.12, "Si6": 0.09, "H290": 0.08}}, {"eV": 1.55, "spin": "down", "filling": 0.0, "largest_shares": {"H291": 0.13, "Si5": 0.06, "Si6": 0.05, "H290": 0.03}}]}, "end": {"iao_charges": {"H290": -0.09, "H291": -0.08, "Si6": 0.11}, "hirshfeld_spins": {"Si6": 0.19, "H291": 0.15, "Si22": 0.14, "Si9": 0.11}, "localised orbitals over the valence edge of Si": [{"eV": 0.04, "spin": "up", "filling": 1.0, "largest_shares": {"Si6": 0.14, "H291": 0.14, "Si22": 0.13, "Si9": 0.09}}, {"eV": 1.01, "spin": "down", "filling": 0.0, "largest_shares": {"Si6": 0.15, "H291": 0.14, "Si22": 0.12, "Si9": 0.07}}]}}, "ends_in_HSE06": {"start": [{"atom": "H290", "bonds_angstrom": {"H291": 0.746}}, {"atom": "H291", "bonds_angstrom": {"H290": 0.746}}, {"atom": "Si6", "bonds_angstrom": {"Si16": 2.329, "Si9": 2.334, "Si5": 2.395}, "bond_angles_degrees": [106.9, 109.7, 111.6]}], "end": [{"atom": "H290", "bonds_angstrom": {"Si6": 1.472}}, {"atom": "H291", "bonds_angstrom": {"Si9": 1.585}}, {"atom": "Si6", "bonds_angstrom": {"H290": 1.472, "Si16": 2.33, "Si5": 2.399, "Si9": 2.424}, "bond_angles_degrees": [102.4, 102.7, 111.5, 112.6, 112.7, 114.0]}]}, "near_atoms_in_HSE06_angstrom": {"start": {"H291": [-0.21, 0.99, -0.7], "H290": [-0.28, 0.55, -0.1], "Si6": [-1.45, -1.55, 0.61], "O113": [2.22, 1.28, -1.12], "Si16": [-2.26, 0.33, 1.74], "Si9": [0.44, -2.27, 1.77], "Si3": [2.38, 2.04, 0.31], "O180": [0.27, 2.37, -2.29], "O213": [-1.99, 0.23, -2.61], "O276": [-0.1, -1.77, -2.78], "Si11": [0.6, 3.1, 1.49], "Si24": [-0.76, 1.74, 2.93], "Si203": [1.78, 1.84, -2.57], "Si17": [1.9, -0.88, 3.0], "O111": [1.18, -3.47, -1.08], "Si12": [3.38, 0.43, 1.66], "O108": [-2.22, 3.07, 0.17], "Si131": [-1.62, -1.22, -3.18], "Si1": [1.96, -3.33, 0.38], "Si7": [-3.35, 1.94, 0.45], "Si243": [1.24, -2.72, -2.51], "O109": [3.2, -2.31, 0.11], "Si257": [-3.13, 1.4, -2.49], "Si154": [-0.84, 3.49, -2.63], "O161": [-2.81, -2.17, -2.69], "Si5": [-3.08, -3.3, 0.55], "O177": [-2.32, 2.78, -2.74], "Si21": [-3.63, -0.95, 3.11], "Si22": [-0.77, -3.74, 3.12], "O115": [-3.5, -3.91, -0.92]}, "top, those over 0.1 Å from the start": {"H291": [0.0, 0.0, 0.0], "H290": [-0.72, -0.82, -0.68], "Si6": [-1.34, -1.43, 0.58]}, "end, those over 0.1 Å from the start": {"H291": [0.67, -0.81, 0.78], "H290": [-1.03, -1.12, -0.8], "Si6": [-1.52, -1.51, 0.54], "Si9": [0.53, -2.1, 1.7], "O276": [-0.11, -1.77, -2.89], "Si17": [1.99, -0.88, 3.09]}}, "other_routes_in_r²SCAN": ["Its top lies 0.00 eV over the given one's."], "run_times": ["r²SCAN relaxation in our DFT code (289 atoms): 156 s on 16 vCPUs (AMD EPYC).", "r²SCAN single point with a search for lower states in our DFT code, 5 runs (288 to 290 atoms): 169 to 184 s each on 32 vCPUs (AMD EPYC).", "sketches of the reaction's routes from a model of springs: 4 s on 2 vCPUs (AMD EPYC).", "searches for saddles and their ends with a learned potential, and not DFT (290 atoms): 36 s on one shared H100.", "r²SCAN single point in our DFT code, 2 runs (290 atoms): 127 to 142 s each on 16 vCPUs (AMD EPYC).", "r²SCAN relaxation of a reaction's end in our DFT code, 7 runs (288 to 290 atoms): 192 to 450 s each on 16 vCPUs (AMD EPYC).", "r²SCAN elastic band in our DFT code, 2 runs (290 atoms): 1,956 to 2,192 s each on 32 vCPUs (AMD EPYC).", "HSE06 relaxation in our DFT code (289 atoms): 481 s on 32 vCPUs (AMD EPYC).", "HSE06 single point with a search for lower states in our DFT code, 2 runs (289 to 290 atoms): 68 to 74 s each on one H100.", "HSE06 relaxation of a reaction's end in our DFT code (290 atoms): 620 s on 32 vCPUs (AMD EPYC).", "HSE06 relaxation of a reaction's end in our DFT code, 2 runs (288 to 290 atoms): 39 to 40 s each on one H200.", "HSE06 elastic band in our DFT code (290 atoms): 12,829 s on 60 vCPUs (Intel Xeon).", "HSE06 single point with a search for lower states in our DFT code, 3 runs (288 to 290 atoms): 57 to 71 s each on one H200.", "HISS single point with a search for lower states in our DFT code, 3 runs (290 atoms): 81 to 97 s each on one H100.", "HISS single point with a search for lower states in our DFT code, 2 runs (288 to 289 atoms): 81 to 100 s each on one H200.", "RPBE single point with a search for lower states in our DFT code, 5 runs (288 to 290 atoms): 114 to 213 s each on 32 vCPUs (AMD EPYC).", "r²SCAN+rVV10 single point with a search for lower states in our DFT code, 5 runs (288 to 290 atoms): 104 to 223 s each on 32 vCPUs (AMD EPYC).", "LC-ωPBE single point with a search for lower states in our DFT code, 2 runs (290 atoms): 160 to 178 s each on one H100.", "LC-ωPBE single point with a search for lower states in our DFT code, 3 runs (288 to 290 atoms): 148 to 161 s each on one H200.", "r²SCAN displacements of hydrogen in our DFT code, 3 runs (290 atoms): 903 to 1,225 s each on 16 vCPUs (AMD EPYC)."]}